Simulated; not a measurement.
{"formula": "Ca3Be2TiSi2As6O20", "space_group": "P-3c1", "property": "effective masses", "method": {"name": "r²SCAN without spin–orbit coupling or phonons, as the bare bands' conductivity masses, averaged over each edge's carriers at 300 K", "program": "The DFT code and BoltzTraP2 26.3.1"}, "notes": ["A carrier's mass is the harmonic mean over directions.", "The distance to the next band is the least at one k-point, among the states within 0.1 eV of the edge.", "A density-of-states mass gives the effective density of states at 300 K, and can lie under the conductivity mass where a band isn't parabolic.", "Values are capped at 50 mₑ. A heavier mass is only rough, and the interpolation's noise can make it far too light.", "The remaining notes are on the crystal's structure and ground state.", "The gap in r²SCAN is typically 20 to 30% too narrow, by our tests."], "caution": "Some of these results are doubtful; see the notes after them.", "structure": {"cell": {"a": 8.323, "c": 15.299}, "sites": [["Ca", "6f", 0.407, 0, 0.25], ["Be", "4d", "1/3", "2/3", 0.1314], ["Ti", "2a", 0, 0, 0.25], ["Si", "4d", "1/3", "2/3", 0.4269], ["As", "12g", 0.0186, 0.297, 0.6041], ["O", "4d", "1/3", "2/3", 0.0295], ["O", "12g", 0.1082, 0.2217, 0.3241], ["O", "12g", 0.1287, 0.5315, 0.8831], ["O", "12g", 0.1844, 0.4638, 0.6751]], "relaxed_in": "r²SCAN", "starting_structure": "a calculated one from the Materials Project"}, "values": {"electron_mass_mₑ": 40, "electron_masses_by_direction_mₑ": {"in the ab plane": "over 50", "along c": 28}, "electron_density_of_states_mass_mₑ": 23, "effective_density_of_conduction_states_at_300_K_per_cm3": 2.8e+21, "conduction_bottom_at": "K", "distance_to_the_next_conduction_band_eV": 0.0, "hole_mass_mₑ": 2.1, "hole_masses_by_direction_mₑ": {"in the ab plane": 7.0, "along c": 0.85}, "hole_density_of_states_mass_mₑ": 4.4, "effective_density_of_valence_states_at_300_K_per_cm3": 2.3e+20, "valence_top_at": "K", "distance_to_the_next_valence_band_eV": 0.21}, "ground_state": {"method": "r²SCAN", "program": "dft", "energy_above_hull_meV_per_atom": 0, "magnetic_order": "none"}, "notes_on_the_results": {"notes": ["Electrons, whose edge lies at K: 51 mₑ in the ab plane and 28.5 along c, with a harmonic mean of 40.4. Their density-of-states mass, with all bands and valleys, is 23.0 mₑ. Two bands meet at the edge, to within 5 meV."], "on_the_method": {"known_error": "We have no test on bands as narrow as its electrons', whose masses depend strongly on the functional, and whose real carriers often hop as small polarons, while in our tests the holes' masses of nine semiconductors were 13% off HSE06's."}}, "run_times": {"this_property": ["r²SCAN single point with band energies, 6 runs (68 atoms, 18 k-points): from 35 s (bands at 12 k-points) to 4.2 min (bands at 263 k-points) on 16 vCPUs (Intel Xeon), summing to 17 min.", "BoltzTraP2, band interpolation and Boltzmann transport (68 atoms, 9 bands, 576 irreducible k-points): 11 s on 4 vCPUs (AMD EPYC).", "Together these used 4.5 vCPU-hours."]}}